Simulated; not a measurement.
{"formula": "ZrMo5", "space_group": "C2/m", "property": "orbital make-up of the electronic states", "method": {"name": "r²SCAN, with Löwdin's projections of the states", "program": "our DFT code", "known_error": "In our tests on 61 crystals, our DFT code and VASP agreed within 0.05 eV on a centre and 1 point on a share nine times in ten, but another choice of orbitals often changes a share by 10 to 60% of itself, and typically moves a centre by 0.1 eV, or by 0.3 for an early metal's d and 0.7 for a metal's p."}, "notes": ["Our DFT code projects the states on free atoms' orbitals, made orthogonal by Löwdin's method, and our own script averages over energy, so counts and shares are approximate.", "A shell's centre is the mean energy of the middle 80% of its filled states, over all its element's atoms, and its marks are the means around their 10% and 90% points. Its count includes its share of the bonds, so a formally empty shell has one too.", "Energies are from the Fermi level, and states are counted down to −17 eV. A shell may have gaps between its marks, so its centre is a mean and needn't be a level. Weight in a distant band can pull a mark far out, and the centre too.", "Densities of states are of both spins, and are converged to about 5%, except beside narrow peaks and in dips. Those at the Fermi level are averaged over about 0.1 eV, so beside a steep edge they take in its tail.", "The rest of the states lies in shells that aren't named, such as most elements' outer s, or in no orbital, as between the atoms. Most metals' empty p shells aren't projected on, so their neighbours' counts and shares take in part of that weight."], "structure": {"cell": {"a": 10.174, "b": 3.195, "c": 6.418, "beta": 108.62}, "sites": [["Zr", "2a", 0, 0, 0], ["Mo", "2c", 0, 0, 0.5], ["Mo", "4i", 0.3273, 0, 0.6572], ["Mo", "4i", 0.33, 0, 0.1726]], "relaxed_in": "r²SCAN", "starting_structure": "a calculated one from the Alexandria database"}, "values": {"filled_shells": {"Zr 4d": {"electrons_per_atom": 3.1, "centre_eV": -2.15, "lower_mark_eV": -4.1, "upper_mark_eV": -0.6}, "Mo 4d": {"electrons_per_atom": 5.2, "centre_eV": -2.46, "lower_mark_eV": -4.2, "upper_mark_eV": -0.8}}, "states_at_the_fermi_level_per_eV_per_atom": 0.49, "mean_states_per_eV_per_atom_in_ranges_from_the_fermi_level": {"−1.5 to 0 eV": 1.03, "−0.3 to 0 eV": 0.54, "0 to 0.3 eV": 0.49, "0 to 1.5 eV": 0.72}, "shares_at_the_fermi_level_percent": {"Mo 4d": 71, "Zr 4d": 12, "the rest": 17}, "states_at_the_fermi_level_per_eV_per_atom_of_its_element": {"Zr 4d": 0.34, "Mo 4d": 0.42}}, "ground_state": {"method": "r²SCAN", "program": "our DFT code", "energy_above_hull_meV_per_atom": 53, "magnetic_order": "none"}, "notes_on_the_results": {"notes": ["Within 1.5 eV of the Fermi level the density of states, per eV and atom and averaged over about 0.1 eV, is highest (1.54) at −1.20 eV. Within 1.5 eV of the Fermi level it is lowest (0.48) at +0.10 eV."]}, "run_times": {"this_property": ["Our DFT code, r²SCAN single point with density of states (6 atoms, 864 k-points, 5,324-point k-mesh for the density of states): 40 s on 16 vCPUs (AMD EPYC)."]}}